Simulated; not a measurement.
{"formula": "Ag3ZnGa7", "space_group": "C2/m", "property": "orbital make-up of the electronic states", "method": {"name": "r²SCAN, with Löwdin's projections of the states", "program": "our DFT code", "known_error": "In our tests on 61 crystals, our DFT code and VASP agreed within 0.05 eV on a centre and 1 point on a share nine times in ten, but another choice of orbitals often changes a share by 10 to 60% of itself, and typically moves a centre by 0.1 eV, or by 0.3 for an early metal's d and 0.7 for a metal's p."}, "notes": ["Our DFT code projects the states on free atoms' orbitals, made orthogonal by Löwdin's method, and our own script averages over energy, so counts and shares are approximate.", "A shell's centre is the mean energy of the middle 80% of its filled states, over all its element's atoms, and its marks are the means around their 10% and 90% points. Its count includes its share of the bonds, so a formally empty shell has one too.", "In our tests against measurement (in arXiv:1505.05245 and arXiv:2007.11150), r²SCAN put the d states of Zn and Cd 1.6 to 3.2 eV too high.", "Energies are from the Fermi level, and states are counted down to −12 eV, or −17 for Zn 3d, Ga 4s and Ga 4p. A shell may have gaps between its marks, so its centre is a mean and needn't be a level. Weight in a distant band can pull a mark far out, and the centre too.", "Densities of states are of both spins, and are converged to about 5%, except beside narrow peaks and in dips. Those at the Fermi level are averaged over about 0.1 eV, so beside a steep edge they take in its tail.", "The rest of the states lies in shells that aren't named, such as most elements' outer s, or in no orbital, as between the atoms. Most metals' empty p shells aren't projected on, so their neighbours' counts and shares take in part of that weight."], "structure": {"cell": {"a": 9.859, "b": 8.408, "c": 5.513, "beta": 117.82}, "sites": [["Ag", "2a", 0, 0, 0], ["Ag", "4h", 0, 0.1698, 0.5], ["Zn", "2b", 0, 0.5, 0], ["Ga", "2d", 0, 0.5, 0.5], ["Ga", "4i", 0.2447, 0, 0.9629], ["Ga", "8j", 0.1843, 0.2484, 0.2377]], "relaxed_in": "r²SCAN", "starting_structure": "a calculated one from the Alexandria database"}, "values": {"filled_shells": {"Ag 4d": {"electrons_per_atom": 9.7, "centre_eV": -5.29, "lower_mark_eV": -6.5, "upper_mark_eV": -4.0}, "Zn 3d": {"electrons_per_atom": 9.9, "centre_eV": -8.0, "lower_mark_eV": -8.3, "upper_mark_eV": -7.6}, "Ga 4s": {"electrons_per_atom": 1.2, "centre_eV": -6.23, "lower_mark_eV": -9.8, "upper_mark_eV": -1.6}, "Ga 4p": {"electrons_per_atom": 2.2, "centre_eV": -3.74, "lower_mark_eV": -8.4, "upper_mark_eV": -0.7}}, "states_at_the_fermi_level_per_eV_per_atom": 0.31, "mean_states_per_eV_per_atom_in_ranges_from_the_fermi_level": {"−1.5 to 0 eV": 0.33, "−0.3 to 0 eV": 0.31, "0 to 0.3 eV": 0.3, "0 to 1.5 eV": 0.33}, "shares_at_the_fermi_level_percent": {"Ga 4p": 65, "Ga 4s": 18, "Ag 4d": 5, "the rest": 11}, "states_at_the_fermi_level_per_eV_per_atom_of_its_element": {"Ag 4d": 0.062, "Zn 3d": 0.016, "Ga 4s": 0.089, "Ga 4p": 0.32}}, "ground_state": {"method": "r²SCAN", "program": "our DFT code", "energy_above_hull_meV_per_atom": 123, "magnetic_order": "none"}, "notes_on_the_results": {"notes": ["Within 1.5 eV of the Fermi level the density of states, per eV and atom and averaged over about 0.1 eV, is highest (0.37) at +0.55 eV. Within 1.5 eV of the Fermi level it is lowest (0.29) at +0.25 eV."]}, "run_times": {"this_property": ["Our DFT code, r²SCAN single point with density of states (11 atoms, 252 k-points, 1,694-point k-mesh for the density of states): 77 s on 16 vCPUs (Intel Xeon)."]}}